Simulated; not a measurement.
{"formula": "Ru4IrGa5", "space_group": "P4/mmm", "property": "plasma frequency and Fermi velocity", "method": {"name": "r²SCAN", "program": "The DFT code and BoltzTraP2 26.3.1", "known_error": "In our tests on 28 metals, its plasma frequencies missed the measured ones by 13% in the median and were mostly too high, most of all in the magnets Fe and FeSn, at 1.7 and 2.6 times the measured."}, "notes": ["BoltzTraP2 interpolated the bands from 952 irreducible k-points. The sums over the Fermi surface are at 300 K, without spin–orbit coupling. The plasma frequency is Drude's, unscreened. All electrons are taken to have one mean free path λ, which isn't calculated. Correlations that make electrons heavier are left out.", "These are the figures of the magnetic order that is given, and can change much with that order."], "caution": "The crystal's structure or ground state is in some doubt; see the notes after the results.", "values": {"plasma_frequency_eV": 6.51, "rms_fermi_velocity_1e5_m_per_s": 5.58, "resistivity_times_mean_free_path_1e-16_ohm_m2": 7.97, "lowest_plasma_frequency_eV": 5.72, "highest_plasma_frequency_eV": 6.86, "resistivity_times_mean_free_path_along_best_axis_1e-16_ohm_m2": 6.92, "resistivity_times_mean_free_path_along_worst_axis_1e-16_ohm_m2": 11.5, "spin_polarisation_of_current_percent": 0}, "structure": {"cell": {"a": 3, "c": 15.034}, "sites": [["Ru", "2g", 0, 0, 0.2006], ["Ru", "2g", 0, 0, 0.4003], ["Ir", "1a", 0, 0, 0], ["Ga", "1d", 0.5, 0.5, 0.5], ["Ga", "2h", 0.5, 0.5, 0.1038], ["Ga", "2h", 0.5, 0.5, 0.3011]], "relaxed_in": "r²SCAN", "starting_structure": "a calculated one from the Alexandria database"}, "ground_state": {"method": "r²SCAN", "program": "dft", "energy_above_hull_meV_per_atom": 14, "magnetic_order": "ferromagnetic", "kind_of_order_is_decided_in_this_method": false}, "notes_on_the_results": {"notes": ["The plasma frequency is 6.86 eV in the ab plane and 5.72 along c, with a root mean square of 6.51.", "The resistivity times λ is 6.92 × 10⁻¹⁶ Ω m² in the ab plane and 11.5 along c, with a harmonic mean of 7.97.", "The mean plasma frequency is 4.60 eV for the majority spin and 4.60 eV for the minority spin, which add in squares. In these sums the two spins have 0.35 and 0.35 states per eV and atom, with root-mean-square velocities of 5.56 and 5.60 × 10⁵ m/s. With one relaxation time, the current's spin polarisation is 0%.", "The remaining notes are on the crystal's structure and ground state.", "The magnetic order is undecided, since the lowest states are too close to rank with confidence. DFT often gives a metal weak moments that the real one lacks, so this one's may not be real.", "Spin–orbit coupling takes the ground state's largest spin moment from 0.18 to 0.09 μB."]}, "run_times": {"this_property": ["r²SCAN single point with band energies, 8 runs (10 atoms, 676 k-points, spin-polarised): from 18 s (bands at 70 k-points) to 40 s (bands at 320 k-points) on 16 vCPUs (AMD EPYC), summing to 4.0 min.", "BoltzTraP2, band interpolation and Boltzmann transport, 4 runs (10 atoms, 22 bands): from 32 s (70 irreducible k-points) to 51 s (952 irreducible k-points) on 4 vCPUs (AMD EPYC), summing to 2.6 min.", "Together these used 74 vCPU-minutes."]}}